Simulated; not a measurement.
{"formula": "TmNi3Ga2", "space_group": "P6/mmm", "property": "electric field gradients and quadrupole couplings", "method": {"name": "r²SCAN", "program": "our DFT code", "known_error": "In our tests on 74 crystals, 83 quadrupole couplings of various elements lay typically 10% from the measured ones, and within 25% four times in five, though small ones can be far off."}, "notes": ["The gradients are for atoms at rest. Vzz is the tensor's principal value of largest size. A coupling is the size of eQVzz/h, for the isotope's tabulated quadrupole moment Q (Stone, IAEA, INDC(NDS)-0833, 2021). A site's number counts its element's sites in the structure's order.", "In our tests on five metals of lanthanides with 4f in the core, each relaxed in both codes, our DFT code's and VASP's gradients at atoms other than the lanthanide and Pt differed by up to a quarter, and small ones and their asymmetries by more.", "Any hyperfine field from the 4f moments of Tm is left out.", "The remaining notes are on the crystal's structure and ground state.", "A real form can lie above another if it is made at high pressure or temperature. DFT can also misrank two forms, as r²SCAN puts rutile above anatase, and hcp Co above bcc.", "Tm is calculated as trivalent, with its 4f electrons held in the core, so their moment and levels are left out. Its PAW file is pslibrary's, regenerated with an added f projector that was set by agreement with VASP."], "caution": "Some of these results are doubtful; see the notes after them.", "values": {"sites": {"Tm1": {"Vzz_1e21_V_per_m2": null}, "Tm2": {"Vzz_1e21_V_per_m2": null}, "Ni1": {"Vzz_1e21_V_per_m2": 1.34, "asymmetry": 0.1, "isotope": "61Ni", "quadrupole_coupling_size_MHz": 5.26, "highest_NQR_line_MHz": 2.63}, "Ni2": {"Vzz_1e21_V_per_m2": 2.36, "asymmetry": 0.07, "isotope": "61Ni", "quadrupole_coupling_size_MHz": 9.25, "highest_NQR_line_MHz": 4.63}, "Ga": {"Vzz_1e21_V_per_m2": -9.08, "asymmetry": 0.57, "Vzz_axis": "along c", "isotope": "69Ga", "quadrupole_coupling_size_MHz": 37.6, "highest_NQR_line_MHz": 19.8}}}, "structure": {"cell": {"a": 8.779, "c": 3.876}, "sites": [["Tm", "1a", 0, 0, 0], ["Tm", "2d", "1/3", "2/3", 0.5], ["Ni", "3f", 0.5, 0, 0], ["Ni", "6l", 0.1791, 0.3582, 0], ["Ga", "6k", 0.3167, 0, 0.5]], "relaxed_in": "r²SCAN", "starting_structure": "a calculated one from the Materials Project"}, "ground_state": {"method": "r²SCAN", "program": "our DFT code", "energy_above_hull_meV_per_atom": 10, "magnetic_order_without_4f_moments": "none"}, "notes_on_the_results": {"notes": ["In 10²¹ V/m², Vzz comes out as +27.3 (asymmetry 0.00) at Tm1 and −4.68 (asymmetry 0.00) at Tm2. That isn't given as a value, since the 4f electrons are frozen as a round shell, which leaves out their own gradient.", "By Löwdin's projections, Ga's p orbital along the axis of Vzz holds 0.98 electrons, and the two across it 0.81 each on average. These counts move charge from anions to cations, so they compare only between sites with like neighbours, and to about 0.03 electron. In our tests an imbalance of under 0.2 electron followed the gradient poorly.", "The gradient at Ni1 and Ni2 is less sure than the known error says. In our repeats of gradients over 0.3 × 10²¹ V/m² that passed our other checks, our DFT code's and VASP's sizes differed by over a quarter at 17 of 48 sites of Ni and 12 of 44 of Ir, against 4% of all others.", "At Ni1 and Ni2, a coarser mesh of k-points may change the gradient by up to a quarter, or by 0.04 × 10²¹ V/m² where it is small.", "The remaining notes are on the crystal's structure and ground state.", "The crystal lies 10 meV per atom above another structure of this formula, one built by analogy with a form of ErNi₃Ga₂, in space group P-62m."]}, "run_times": {"this_property": ["Our DFT code, r²SCAN single point with electric field gradients (18 atoms, 1,024 k-points): 28 s on 16 vCPUs (AMD EPYC).", "Our DFT code, r²SCAN single point with electric field gradients (18 atoms, 468 k-points): 57 s on 4 vCPUs (AMD EPYC).", "Our DFT code, r²SCAN single point (18 atoms, 468 k-points): 1.7 min on 4 vCPUs (AMD EPYC).", "Together these used 18 vCPU-minutes."]}}